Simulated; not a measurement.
{"material": "amorphous SiO₂/largely crystalline HfO₂ with an oxide layer of 50% Ca and 50% U", "family": "dipole layers between amorphous silica and largely crystalline hafnia", "design": {"dopant": "U", "codopant": "Ca", "share": 50}, "added_cations_1e14_per_cm2": {"Ca": 3.63, "U": 3.63}, "method": "Learned potentials made this structure. NEP89 quenched the two films, and PET-MAD relaxed them, and then, with every mass set to 25 u, melted the middle of the stack at 5000 K, held it at 3200 K for 4.5 ps, cooled it to 1400 K in 9 ps and then to 100 K, and relaxed it. r²SCAN at 500 eV (PAW, Γ point, dipole correction) then relaxed it for up to 12 steps, towards 0.12 eV/Å. Atoms tagged 0 stayed where the potentials put them, and those tagged 2 moved as one body. The undoped stacks' and crystalline oxides' values were calculated beforehand in the DFT code, with the same PAW files. A threshold shift is the vacuum step of a blank, which is the same stack with a layer of HfO₂, less this stack's.", "check_against_measurements": "This method missed its check: for six elements, differences between mean shifts were 0.32 V off, where 0.25 was allowed and predicting no change gives 0.44. That supports a large change's direction, and not its size. The other quantities are unchecked. No measured shift was compared for Ca. No measured shift was compared for U.", "limits": "There is no silicon channel, gate metal or fixed charge, and the layer was put at the interface by hand. The potentials have no explicit long-range electrostatics. PET-MAD's energies favour large dipoles more than r²SCAN's do, so it probably exaggerates differences between layers. The slab's free faces can set its gap. The melt's height is fixed by an assumed volume for each oxide, which the added thickness mostly repeats.", "note": "This is one small glass. Its step scatters from glass to glass by 0.6 to 1.2 V, depending on the layer, so only the mean of many is a prediction. A state's shares are as the DFT code divides it among the atoms, and another division would give other shares.", "zero_of_the_shifts": "The blank only adds HfO₂ to HfO₂, which should shift nothing, yet its vacuum step lies 0.26 ± 0.05 V from that of the stack with no layer, for an unknown cause. So the zero of these shifts is unsure by about that much, and those from the blank were mostly more negative than the measured ones.", "threshold_shift_of_all_cells_V": {"mean": -0.321, "standard_error": 0.074, "cells": 124, "mean_from_the_stack_with_no_layer": -0.041}, "r2SCAN": {"vacuum_step_hafnia_less_silica_eV": -0.562, "slab_gap_eV": 1.452, "highest_filled_state_shares": {"O": 0.93, "Si": 0.0, "Hf": 0.03, "U": 0.02, "Ca": 0.01}, "lowest_empty_state_shares": {"O": 0.08, "Si": 0.0, "Hf": 0.0, "U": 0.92, "Ca": 0.0}, "threshold_shift_V": -0.212, "largest_force_left_eV_per_angstrom": 0.502, "dopants": {"Ca": {"effective_coordination_number": 4.69, "oxygen_bond_angstrom": 2.329, "share_of_its_oxygens_on_Si": 0.28, "share_of_its_oxygens_on_Hf": 0.61}, "U": {"effective_coordination_number": 5.0, "oxygen_bond_angstrom": 2.041, "share_of_its_oxygens_on_Si": 0.23, "share_of_its_oxygens_on_Hf": 0.59}}, "Si_O_Si_bridges": 45, "oxygens_on_one_Si": 6, "O_O_bonds": 0}, "structure_from_the_learned_potentials": {"cell_angstrom": [10.5, 10.5, 30.0], "elements": "O O O O O O Si O O O O Si O Si O O O O O O Si Si O O O Si O O Si Si O O Si O O O Si Si O O O Si O Si O Si O O O O O Si Si Si O O Si Si O Si O Si O Si O O O Si O O O Si O O O Hf O O O Hf Hf Hf O O O Hf Hf O O O O O O O O O O O Hf O O Hf O Hf O Hf O O Hf Hf O O Hf O O Hf Hf Hf O O O O O Hf Hf Hf O O O O O O Hf O O O Hf Hf O O Hf Hf O O U Ca O Ca U O U Ca Ca O O O O O O O O O O O O O O U", "tags": "100011010110110101000100011010111101001101001011100110001101101100100010121122221211212212122221111112212112212121122112222121111212211211122212111111111111111111111111", "positions_angstrom": [[0.552, 5.472, 13.184], [0.661, 9.747, 8.443], [6.392, 0.08, 6.178], [7.056, 6.276, 8.068], [6.741, 0.325, 13.351], [6.57, 4.238, 9.788], [3.548, 4.322, 8.69], [9.459, 1.426, 12.183], [1.014, 5.761, 5.82], [1.746, 9.236, 10.922], [8.222, 7.512, 12.555], [2.032, 4.522, 6.119], [4.07, 7.277, 11.887], [7.028, 9.584, 10.154], [0.21, 8.219, 6.325], [8.86, 2.211, 9.748], [8.786, 9.761, 7.168], [3.728, 5.418, 9.879], [6.623, 9.384, 8.592], [3.448, 2.837, 9.337], [7.683, 5.137, 8.999], [4.971, 8.596, 12.313], [4.848, 4.446, 7.721], [6.923, 8.059, 6.243], [3.56, 4.6, 5.467], [10.298, 6.112, 9.81], [5.459, 5.037, 11.923], [0.083, 6.417, 8.232], [1.561, 10.28, 9.705], [8.781, 2.547, 8.192], [5.812, 9.421, 18.525], [2.806, 5.083, 12.276], [1.231, 9.397, 12.468], [4.186, 9.927, 12.708], [0.452, 0.403, 6.065], [1.058, 3.042, 12.18], [10.4, 6.648, 6.621], [6.131, 1.59, 6.746], [0.784, 4.982, 10.456], [8.482, 8.9, 10.338], [1.228, 3.154, 5.67], [1.252, 4.618, 11.974], [7.602, 1.926, 7.305], [0.953, 1.858, 6.631], [10.427, 7.336, 10.847], [5.069, 4.354, 6.114], [8.74, 5.727, 10.048], [5.927, 8.819, 11.022], [5.166, 2.45, 11.564], [2.431, 1.623, 7.241], [10.278, 2.245, 7.685], [0.582, 1.536, 11.895], [8.23, 1.79, 11.16], [3.51, 1.493, 8.433], [5.62, 2.829, 5.794], [5.017, 1.381, 7.899], [7.341, 7.509, 13.92], [6.136, 3.685, 11.28], [8.871, 6.285, 6.135], [4.073, 5.726, 11.443], [0.852, 1.101, 10.353], [7.275, 6.494, 6.476], [7.265, 6.071, 14.518], [9.266, 8.212, 11.566], [2.263, 4.556, 7.731], [8.531, 4.134, 8.06], [7.217, 0.604, 10.708], [10.399, 9.663, 6.998], [6.222, 5.468, 5.722], [3.064, 0.186, 9.242], [10.093, 9.251, 12.483], [7.186, 9.444, 7.057], [2.354, 6.737, 19.104], [3.993, 10.285, 24.52], [7.434, 9.417, 20.591], [9.124, 8.252, 20.355], [9.23, 2.638, 22.519], [7.49, 7.844, 24.475], [7.495, 10.287, 24.523], [5.741, 3.886, 24.103], [5.531, 2.665, 20.479], [7.492, 1.227, 22.998], [2.095, 1.757, 18.629], [10.208, 7.335, 18.631], [3.991, 2.592, 24.47], [5.982, 2.234, 16.658], [3.996, 6.472, 22.997], [9.243, 0.108, 22.709], [0.596, 3.927, 20.549], [3.99, 5.035, 24.528], [7.568, 6.759, 20.485], [2.236, 2.632, 22.518], [0.496, 5.032, 24.533], [9.238, 7.886, 22.517], [5.745, 0.109, 22.706], [7.013, 3.945, 17.258], [5.792, 1.613, 18.754], [3.855, 3.945, 20.805], [0.559, 0.537, 17.936], [5.874, 4.37, 19.589], [2.485, 4.244, 18.745], [5.745, 9.137, 24.095], [5.738, 2.635, 22.515], [4.048, 5.476, 19.429], [7.491, 5.036, 24.532], [9.405, 2.606, 20.41], [7.487, 1.753, 20.748], [0.486, 2.59, 24.473], [9.24, 3.886, 24.107], [5.709, 8.155, 20.211], [5.744, 5.356, 22.713], [3.927, 1.424, 20.812], [7.492, 6.475, 23.003], [10.216, 9.841, 16.421], [5.018, 0.59, 15.612], [2.246, 9.134, 24.096], [0.496, 6.469, 23.0], [2.169, 3.242, 16.926], [0.356, 6.569, 20.862], [2.252, 7.881, 22.511], [7.485, 2.593, 24.476], [4.0, 7.842, 24.468], [9.244, 5.359, 22.721], [2.064, 8.415, 20.222], [3.992, 1.223, 22.995], [2.26, 2.731, 20.406], [9.351, 1.245, 18.869], [1.869, 9.602, 18.529], [0.549, 1.51, 20.921], [0.501, 7.84, 24.467], [3.915, 9.146, 20.381], [2.244, 5.354, 22.71], [9.243, 9.138, 24.101], [0.28, 9.242, 20.623], [0.147, 7.024, 15.634], [0.494, 10.281, 24.526], [7.288, 5.405, 18.657], [7.384, 0.248, 18.91], [8.544, 9.056, 18.37], [2.241, 0.106, 22.707], [0.492, 1.222, 23.0], [2.242, 3.885, 24.103], [8.247, 6.418, 17.134], [5.745, 7.884, 22.511], [1.972, 6.409, 14.463], [5.821, 9.144, 16.172], [8.869, 4.387, 19.493], [8.148, 4.43, 15.411], [5.149, 1.306, 13.536], [1.351, 0.488, 12.873], [0.468, 5.47, 19.15], [8.439, 0.548, 14.852], [3.881, 0.212, 18.759], [0.314, 4.538, 17.488], [7.564, 3.098, 11.873], [6.85, 2.533, 14.873], [0.862, 1.806, 16.441], [1.806, 8.267, 13.446], [7.908, 8.617, 15.071], [5.557, 6.705, 18.658], [2.105, 4.664, 15.418], [7.377, 0.61, 16.893], [3.318, 7.162, 15.451], [4.086, 2.888, 16.852], [4.243, 6.672, 20.939], [5.848, 8.132, 13.63], [3.699, 2.299, 13.878], [9.374, 8.05, 16.738]]}, "structure_after_r2SCAN": {"cell_angstrom": [10.5, 10.5, 30.0], "elements": "O O O O O O Si O O O O Si O Si O O O O O O Si Si O O O Si O O Si Si O O Si O O O Si Si O O O Si O Si O Si O O O O O Si Si Si O O Si Si O Si O Si O Si O O O Si O O O Si O O O Hf O O O Hf Hf Hf O O O Hf Hf O O O O O O O O O O O Hf O O Hf O Hf O Hf O O Hf Hf O O Hf O O Hf Hf Hf O O O O O Hf Hf Hf O O O O O O Hf O O O Hf Hf O O Hf Hf O O U Ca O Ca U O U Ca Ca O O O O O O O O O O O O O O U", "tags": "100011010110110101000100011010111101001101001011100110001101101100100010121122221211212212122221111112212112212121122112222121111212211211122212111111111111111111111111", "positions_angstrom": [[0.585, 5.491, 13.181], [0.661, 9.747, 8.443], [6.392, 0.08, 6.178], [7.056, 6.276, 8.068], [6.593, 0.281, 13.298], [6.572, 4.232, 9.792], [3.548, 4.322, 8.69], [9.37, 1.376, 12.154], [1.014, 5.761, 5.82], [1.695, 9.259, 10.945], [8.13, 7.442, 12.224], [2.032, 4.522, 6.119], [3.926, 7.3, 11.76], [6.977, 9.68, 10.14], [0.21, 8.219, 6.325], [8.851, 2.218, 9.754], [8.786, 9.761, 7.168], [3.687, 5.461, 9.818], [6.623, 9.384, 8.592], [3.448, 2.837, 9.337], [7.683, 5.137, 8.999], [4.856, 8.592, 12.19], [4.848, 4.446, 7.721], [6.923, 8.059, 6.243], [3.56, 4.6, 5.467], [10.291, 6.11, 9.793], [5.44, 5.151, 11.843], [0.083, 6.417, 8.232], [1.55, 10.289, 9.706], [8.781, 2.547, 8.192], [6.076, 9.008, 17.986], [2.81, 5.009, 12.212], [1.204, 9.384, 12.501], [4.019, 9.851, 12.689], [0.452, 0.403, 6.065], [0.939, 3.042, 12.201], [10.4, 6.648, 6.621], [6.131, 1.59, 6.746], [0.77, 4.998, 10.465], [8.494, 9.14, 10.344], [1.228, 3.154, 5.67], [1.222, 4.612, 11.982], [7.602, 1.926, 7.305], [0.953, 1.858, 6.631], [10.417, 7.423, 10.712], [5.069, 4.354, 6.114], [8.741, 5.72, 10.049], [5.843, 8.889, 10.944], [5.087, 2.569, 11.648], [2.431, 1.623, 7.241], [10.278, 2.245, 7.685], [0.509, 1.53, 11.879], [8.147, 1.829, 11.14], [3.51, 1.493, 8.433], [5.62, 2.829, 5.794], [5.017, 1.381, 7.899], [7.259, 7.304, 13.574], [6.101, 3.747, 11.305], [8.871, 6.285, 6.135], [4.02, 5.739, 11.373], [0.843, 1.118, 10.348], [7.275, 6.494, 6.476], [7.154, 5.817, 13.982], [9.254, 8.256, 11.45], [2.263, 4.556, 7.731], [8.531, 4.134, 8.06], [7.062, 0.721, 10.657], [10.399, 9.663, 6.998], [6.222, 5.468, 5.722], [3.064, 0.186, 9.242], [10.044, 9.166, 12.542], [7.186, 9.444, 7.057], [2.508, 6.296, 18.376], [4.201, 9.803, 23.99], [7.592, 8.974, 20.085], [9.238, 7.784, 19.919], [9.437, 2.157, 21.989], [7.697, 7.363, 23.945], [7.703, 9.806, 23.993], [5.948, 3.404, 23.573], [5.748, 2.284, 19.991], [7.7, 0.746, 22.468], [2.351, 1.335, 18.088], [9.583, 6.406, 18.314], [4.198, 2.11, 23.94], [6.115, 2.096, 16.452], [4.203, 5.991, 22.467], [9.45, -0.373, 22.179], [0.787, 3.486, 20.103], [4.197, 4.554, 23.998], [7.672, 6.292, 20.19], [2.443, 2.15, 21.988], [0.703, 4.55, 24.003], [9.445, 7.404, 21.987], [5.952, -0.372, 22.176], [7.433, 3.63, 16.797], [5.953, 1.178, 18.334], [4.093, 3.509, 20.204], [0.816, 0.089, 17.441], [6.213, 3.988, 19.1], [2.55, 3.819, 18.331], [5.952, 8.656, 23.565], [5.946, 2.154, 21.985], [4.31, 4.98, 18.796], [7.698, 4.555, 24.002], [9.639, 2.15, 19.894], [7.715, 1.297, 20.206], [0.693, 2.108, 23.943], [9.447, 3.405, 23.577], [5.89, 7.708, 19.709], [5.952, 4.875, 22.183], [4.137, 1.0, 20.311], [7.7, 5.994, 22.473], [10.345, 9.331, 15.923], [4.946, 0.454, 15.621], [2.454, 8.652, 23.566], [0.704, 5.988, 22.47], [2.403, 2.835, 16.409], [0.766, 6.125, 20.284], [2.459, 7.4, 21.981], [7.692, 2.112, 23.946], [4.207, 7.361, 23.938], [9.451, 4.878, 22.19], [2.287, 7.857, 19.706], [4.2, 0.742, 22.465], [2.459, 2.282, 19.904], [9.613, 0.848, 18.33], [2.081, 9.128, 17.999], [0.786, 1.023, 20.377], [0.708, 7.359, 23.937], [4.118, 8.683, 19.85], [2.451, 4.872, 22.18], [9.451, 8.657, 23.57], [0.482, 8.673, 20.001], [0.539, 6.605, 15.758], [0.701, 9.799, 23.996], [7.647, 5.09, 18.221], [7.605, -0.108, 18.392], [8.906, 8.782, 17.97], [2.448, -0.376, 22.177], [0.699, 0.74, 22.47], [2.449, 3.404, 23.573], [8.093, 6.205, 16.4], [5.952, 7.403, 21.981], [2.188, 6.375, 14.399], [5.607, 8.794, 15.726], [9.14, 3.921, 18.99], [8.016, 4.092, 14.692], [4.964, 1.262, 13.545], [1.234, 0.479, 12.882], [0.726, 4.972, 18.589], [8.655, -0.003, 14.412], [4.09, -0.229, 18.28], [0.544, 3.914, 16.957], [7.555, 3.159, 11.888], [6.294, 2.624, 14.501], [1.176, 1.31, 15.919], [1.774, 8.268, 13.496], [7.916, 8.326, 14.723], [5.819, 6.295, 18.157], [2.492, 4.634, 15.228], [7.612, 0.471, 16.412], [3.626, 7.204, 15.256], [4.396, 3.059, 16.863], [4.338, 6.188, 20.337], [5.786, 8.011, 13.414], [3.486, 2.201, 14.162], [9.385, 7.654, 16.343]]}, "run_times": ["melt and quench of 2 cells with the learned potential PET-MAD, 64 runs (168 atoms): 3,967 to 7,503 s each on 4 vCPUs (AMD EPYC).", "r²SCAN relaxation, 128 runs (168 atoms): 435 to 2,648 s each on 16 vCPUs (AMD EPYC, Intel Xeon).", "HSE06 single point, 4 runs (168 atoms): 721 to 2,052 s each on 16 vCPUs (AMD EPYC, Intel Xeon)."]}